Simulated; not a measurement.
{"formula": "Sc5ZrGa6", "space_group": "Cmmm", "property": "Bader charges", "method": {"name": "r²SCAN, with Bader's analysis of the density", "program": "our DFT code", "known_error": "In our tests on over 100 crystals, our DFT code's and VASP's mean charges of an element differed by 0.01 e in the median, and by about 0.3 e at most, in perchlorates, where our DFT code's match a calculation with all the electrons."}, "notes": ["A Bader charge is not an oxidation state: in a salt it's usually smaller, and in an alloy it also counts how the atoms share the space.", "Our own script averages the atoms' charges, and gives any maximum of the density on a bond between two like atoms of a non-metal or metalloid to those atoms.", "Electrons between the atoms, as in an electride, count as an atom's unless the density has a maximum there."], "values": {"mean_charges_e": {"Sc": 1.36, "Zr": 0.99, "Ga": -1.3}, "mean_basin_volumes_Å3": {"Sc": 12.2, "Zr": 17.6, "Ga": 24.2}}, "structure": {"cell": {"a": 4.73, "b": 14.162, "c": 6.694}, "sites": [["Sc", "2a", 0, 0, 0], ["Sc", "4i", 0, 0.3321, 0], ["Sc", "4j", 0, 0.3354, 0.5], ["Zr", "2d", 0, 0, 0.5], ["Ga", "4l", 0, 0.5, 0.2457], ["Ga", "8n", 0, 0.1676, 0.2501]], "relaxed_in": "r²SCAN", "starting_structure": "a calculated one from the Alexandria database"}, "ground_state": {"method": "r²SCAN", "program": "our DFT code", "energy_above_hull_meV_per_atom": 92, "magnetic_order": "none"}, "run_times": {"this_property": ["Our DFT code, r²SCAN single point with Bader charges (12 atoms, 384 k-points): 53 s on 4 vCPUs (AMD EPYC)."]}}